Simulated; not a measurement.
{"formula": "ScZr4Ni5Sn5", "space_group": "R3m", "property": "orbital make-up of the electronic states", "method": {"name": "r²SCAN, with Löwdin's projections of the states", "program": "our DFT code", "known_error": "In our tests on 61 crystals, our DFT code and VASP agreed within 0.05 eV on a centre and 1 point on a share nine times in ten, but another choice of orbitals often changes a share by 10 to 60% of itself, and typically moves a centre by 0.1 eV, or by 0.3 for an early metal's d and 0.7 for a metal's p."}, "notes": ["Our DFT code projects the states on free atoms' orbitals, made orthogonal by Löwdin's method, and our own script averages over energy, so counts and shares are approximate.", "A shell's centre is the mean energy of the middle 80% of its filled states, over all its element's atoms, and its marks are the means around their 10% and 90% points. Its count includes its share of the bonds, so a formally empty shell has one too.", "Energies are from the Fermi level, and states are counted down to −12 eV, or −17 for Sc 3d, Zr 4d, Sn 5s and Sn 5p. A shell may have gaps between its marks, so its centre is a mean and needn't be a level. Weight in a distant band can pull a mark far out, and the centre too.", "Densities of states are of both spins, and are converged to about 5%, except beside narrow peaks and in dips. Those at the Fermi level are averaged over about 0.1 eV, so beside a steep edge they take in its tail.", "The rest of the states lies in shells that aren't named, such as most elements' outer s, or in no orbital, as between the atoms. Most metals' empty p shells aren't projected on, so their neighbours' counts and shares take in part of that weight.", "The d shell of Sc is wide enough to take in part of the neighbours' states, so its weight in the filled states and at the Fermi level can be too high.", "These states are calculated without spin–orbit coupling, which would split Sn 5p."], "values": {"filled_shells": {"Sc 3d": {"electrons_per_atom": 1.8, "centre_eV": -1.52, "lower_mark_eV": -4.9, "upper_mark_eV": -0.2}, "Zr 4d": {"electrons_per_atom": 3.1, "centre_eV": -1.86, "lower_mark_eV": -5.1, "upper_mark_eV": -0.3}, "Ni 3d": {"electrons_per_atom": 8.9, "centre_eV": -1.8, "lower_mark_eV": -2.8, "upper_mark_eV": -0.9}, "Sn 5s": {"electrons_per_atom": 1.4, "centre_eV": -7.51, "lower_mark_eV": -8.5, "upper_mark_eV": -4.4}, "Sn 5p": {"electrons_per_atom": 3.2, "centre_eV": -2.32, "lower_mark_eV": -4.2, "upper_mark_eV": -0.5}}, "states_at_the_fermi_level_per_eV_per_atom": 0.3, "mean_states_per_eV_per_atom_in_ranges_from_the_fermi_level": {"−1.5 to 0 eV": 1.07, "−0.3 to 0 eV": 0.62, "0 to 0.3 eV": 0.17, "0 to 1.5 eV": 0.15}, "shares_at_the_fermi_level_percent": {"Zr 4d": 36, "Sn 5p": 21, "Sc 3d": 20, "Ni 3d": 17, "Sn 5s": 1, "the rest": 7}, "states_at_the_fermi_level_per_eV_per_atom_of_its_element": {"Sc 3d": 0.91, "Zr 4d": 0.41, "Ni 3d": 0.15, "Sn 5s": 0.005, "Sn 5p": 0.19}}, "structure": {"cell": {"a": 4.325, "c": 53.046}, "sites": [["Sc", "3a", 0, 0, 0], ["Zr", "3a", 0, 0, 0.1993], ["Zr", "3a", 0, 0, 0.3993], ["Zr", "3a", 0, 0, 0.5991], ["Zr", "3a", 0, 0, 0.7994], ["Ni", "3a", 0, 0, 0.0501], ["Ni", "3a", 0, 0, 0.2493], ["Ni", "3a", 0, 0, 0.4497], ["Ni", "3a", 0, 0, 0.6486], ["Ni", "3a", 0, 0, 0.8494], ["Sn", "3a", 0, 0, 0.0997], ["Sn", "3a", 0, 0, 0.2995], ["Sn", "3a", 0, 0, 0.4995], ["Sn", "3a", 0, 0, 0.6992], ["Sn", "3a", 0, 0, 0.8993]], "relaxed_in": "r²SCAN", "starting_structure": "a calculated one from the Materials Project"}, "ground_state": {"method": "r²SCAN", "program": "our DFT code", "energy_above_hull_meV_per_atom": 5, "magnetic_order": "none"}, "notes_on_the_results": {"notes": ["Within 1.5 eV of the Fermi level the density of states, per eV and atom and averaged over about 0.1 eV, is highest (2.44) at the lower end of that range. Within 1.5 eV of the Fermi level it is lowest (0.007) at +0.60 eV."]}, "run_times": {"this_property": ["Our DFT code, r²SCAN single point with density of states (15 atoms, 10×10×10 k-mesh, 18×18×18 k-mesh for the density of states): 7.0 min on 16 vCPUs (Intel Xeon)."]}}